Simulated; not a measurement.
{"formula": "SrCu2In2", "space_group": "C2/m", "property": "optical response and colour of a metal", "method": {"name": "r²SCAN", "program": "dft", "known_error": "In our tests on 21 metals, its reflectance near 633 nm missed the measured one by 4 percentage points in the median, but by 19 to 28 in copper, TiN and AuAl₂, and in an earlier test by 38 in VN."}, "notes": ["The spectrum is that of independent particles, without local fields or spin–orbit coupling. The free electrons' damping isn't calculated, but taken as 0.1 eV. The transitions between bands are smeared by 0.1 eV, and their lifetimes, which would smooth peaks and dips, are left out.", "A reflectance is a flat surface's at normal incidence, and the colour is that of its mirror reflection in daylight. They and ε are means over polarisations. The film is free-standing and has that mean ε, and the sunlight is AM1.5G. The sphere is far smaller than the wavelength, and a value for a range is a mean over photon energy. The dip is the lowest clear local minimum from 390 to 750 nm, and its place is only rough.", "r²SCAN puts the filled d bands of Cu too high, so any transitions from them begin too low, in a true metal by some tenths of an eV.", "The lowest plasmon is taken as the first energy at which ε₁ rises through zero with an ε₂ under 2, or under 5 if that zero is sharp. The strongest peak of energy loss can lie far higher. Over 8 eV ε₁ often grazes zero, so the plasmon can be many eV wide, and another zero could have counted. Its energy hasn't been tested against measurement."], "structure": {"cell": {"a": 10.794, "b": 4.326, "c": 5.025, "beta": 105.77}, "sites": [["Sr", "2a", 0, 0, 0], ["Cu", "4i", 0.265, 0, 0.8771], ["In", "4i", 0.3452, 0, 0.4223]], "relaxed_in": "r²SCAN", "starting_structure": "a calculated one from the Alexandria database"}, "values": {"unscreened_plasma_energy_of_free_electrons_eV": 5.34, "least_unscreened_plasma_energy_over_polarisations_eV": 4.71, "polarisation_of_plasmon_and_onset": "in the direction in which the crystal conducts best", "lowest_plasmon_eV": 10.86, "interband_onset_eV": null, "reflectance_percent": {"450 nm": 48, "550 nm": 48, "633 nm": 58, "650 nm": 61}, "permittivity_at_633_nm": {"ε1": -6.1, "ε2": 10}, "dip_in_reflectance": {"wavelength_nm": 500, "reflectance_percent": 47}, "interband_ε2": {"0.5 eV": 44, "0.75 eV": 38, "1 eV": 22, "1.25 eV": 20, "1.5 eV": 20, "2 eV": 9.9, "3 eV": 11, "5 eV": 4.9}, "plasmonic_quality_−ε1/ε2_at_633_nm": 0.59, "colour_CIELAB": {"L*": 76, "a*": 5, "b*": 2, "C*": 6}, "sunlight_absorbed_by_an_opaque_piece_percent": 36, "daylight_through_a_10_nm_film_percent": 39, "width_of_hyperbolic_range_eV": 0.0, "absorption_of_a_small_sphere_in_water_um2_per_um3": {"400 to 700 nm": 23, "700 to 1350 nm": 5.5}, "mean_interband_ε2_from_800_to_2500_nm": 27}, "ground_state": {"method": "r²SCAN", "program": "dft", "energy_above_hull_meV_per_atom": 83, "magnetic_order": "none"}, "notes_on_the_results": {"notes": ["The free electrons' plasma energy is 5.34 eV (5.8 at 5° from c, 5.5 along b and 4.7 nearly perpendicular to the bc plane). The plasmon is given for light polarised in the direction in which the crystal conducts best. That polarisation's ε₁ first rises through zero at 2.15 eV, but with an ε₂ of 8.2 that is too damped to count as a plasmon. The lowest zero that is sharp, or has little loss, is the plasmon at 10.86 eV.", "For light polarised in the direction in which the crystal conducts best, the ε₂ of the transitions between bands is already over 1 at 0.3 eV, the lowest energy that is looked at, so no onset is given. A clear window, in which it stays under 1 just above the plasmon, is looked for only where the plasmon lies under 5 eV.", "At 633 nm, by axis, ε is −7.3 + 9.3i at 14° from a, −7.3 + 15i along b and −3.5 + 6.7i at 30° from c. Depending on the polarisation, the reflectance runs from 50 to 62%, a contrast of 11 points by the unrounded values.", "The absorption of a small sphere of it in water has no strong, clear peak between 0.5 and 5 eV, but rises to 110 μm² per μm³ by 5 eV. The sphere's plasmon needs ε₁ near −3.5 and a small ε₂.", "From 2.11 eV to 2.87 eV, ε₁ is negative for one polarisation and positive for another, and that is the widest of several such stretches. But to count as hyperbolic it has to be larger in size than ε₂ in both, and no such range is 0.05 eV wide. Within that stretch it comes nearest at 2.28 eV, where ε is −4.2 + 9.7i at 12° from a and 2.4 + 9.8i at 28° from c."]}, "run_times": {"this_property": ["r²SCAN single point with independent-particle optics (5 atoms, 540 k-points, 76 bands, k·p interpolation between the k-points): 2.3 min on 4 vCPUs (Intel Xeon)."]}}